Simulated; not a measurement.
{"formula": "Rh2CuSn", "space_group": "Fm-3m", "property": "relaxed structure and ground state", "method": {"name": "BLYP", "program": "dft", "in_general": "The crystal is relaxed with density functional theory in a plane-wave PAW code, using BLYP, a GGA functional, with spin. DFT starts from a learned potential's guess (PET-MAD or PET-OMat) where that lies near the starting structure, and from the starting structure too where the guess goes far. A few collinear magnetic orders are tried wherever a moment survives, and the relaxation keeps the starting symmetry unless such an order lowers it. All this is at 0 K, for perfectly ordered crystals, without zero-point energy, spin–orbit coupling, a Hubbard U or long-range dispersion forces."}, "values": {"volume_Å3_per_atom": 15.86, "density_g_per_cm3": 10.16, "formation_energy_eV_per_atom": -0.217, "band_gap_eV": 0.0, "magnetic_order": "none"}, "structure": {"cell": {"a": 6.331}, "sites": [["Rh", "8c", 0.25, 0.25, 0.25], ["Cu", "4a", 0, 0, 0], ["Sn", "4b", 0.5, 0.5, 0.5]], "relaxed_in": "BLYP", "starting_structure": "a measured one from the Crystallography Open Database", "before_relaxation": {"space_group": "Fm-3m", "cell": {"a": 6.146}, "sites": [["Rh", "8c", 0.25, 0.25, 0.25], ["Cu", "4a", 0, 0, 0], ["Sn", "4b", 0.5, 0.5, 0.5]]}}, "measured": ["Measured at an unlisted temperature: a = 6.146 Å (Suits, Solid State Communications 18, 423, 1976; COD 1525353). The relaxed volume is 9.3% larger."], "notes_on_the_results": {"notes": ["Relaxed Rh₂CuSn: space group Fm-3m, 4 atoms in the primitive cell, 15.86 Å³ per atom, 10.16 g/cm³", "Neighbours: Rh has 4 Cu at 2.74 Å, 4 Sn at 2.74 Å and 6 Rh at 3.17 Å. Cu has 8 Rh at 2.74 Å and 6 Sn at 3.17 Å. Sn has 8 Rh at 2.74 Å and 6 Cu at 3.17 Å.", "Formation energy: −0.217 eV per atom, from fcc Rh (space group Fm-3m), fcc Cu (space group Fm-3m) and grey Sn (space group Fd-3m).", "Magnetism: no moments. No lower state came from starting with parallel spins.", "Band gap (BLYP): none, so it is a metal. The density of states at the Fermi level, averaged over about 0.1 eV, is 0.44 per eV per atom."]}, "run_times": {"this_calculation": ["BLYP single point, 4 runs (4 atoms): from 4 s (6×6×6 k-mesh, spin-polarised) to 6 s (8×8×8 k-mesh, spin-polarised, light settings) on 4 vCPUs (Intel Xeon), summing to 19 s.", "BLYP relaxation, 2 runs (4 atoms): 6 s (9×9×9 k-mesh, 5 steps) and 8 s (15×15×15 k-mesh, 2 steps) on 4 vCPUs (Intel Xeon).", "BLYP single point with band energies (4 atoms, 9×9×9 k-mesh, bands at 132 k-points): 6 s on 4 vCPUs (Intel Xeon).", "Together these used 2.6 vCPU-minutes."]}}